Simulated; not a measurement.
{"formula": "ZrF4", "space_group": "Ccce", "property": "spin–orbit splittings at the band edges", "method": {"name": "r²SCAN with spin–orbit coupling", "program": "dft", "known_error": "In our tests on 11 semiconductors with no atom heavier than tellurium, r²SCAN's split-off energies were typically 5% under the measured ones (in Carrier and Wei, arXiv:cond-mat/0403409), while its gaps are usually too narrow, and its spin splittings have had only one test against measurement (Sakano et al., arXiv:1205.3005)."}, "notes": ["The bands, and so the gap, were made self-consistent with spin–orbit coupling, with no atom moved.", "The crystal has an inversion, which with time reversal keeps every level twofold, so no band's spins are split.", "Coordinates of k are in the reciprocal axes of the conventional cell.", "The remaining notes are on the crystal's structure and ground state.", "The gap of a halide in r²SCAN+rVV10 is typically 25 to 35% too narrow, by our tests."], "caution": "The crystal's structure or ground state is in some doubt; see the notes after the results.", "values": {"r²SCAN_gap_without_the_coupling_eV": 6.28, "r²SCAN_gap_with_the_coupling_eV": 6.25, "valence_top_at": "zone-boundary point k = (0, 1, 0)", "conduction_bottom_at": "near k = (0.01, 0.37, 0)", "valence_spin_splitting_meV": 0, "valence_spin_splitting_coefficient_α_eV_Å": 0, "conduction_spin_splitting_meV": 0, "conduction_spin_splitting_coefficient_α_eV_Å": 0}, "structure": {"origin_choice": 2, "cell": {"a": 4.972, "b": 9.733, "c": 4.953}, "sites": [["Zr", "4a", 0, 0.25, 0.25], ["F", "16i", 0.1815, 0.1382, 0.5659]], "relaxed_in": "r²SCAN+rVV10", "starting_structure": "a calculated one from the Open Quantum Materials Database"}, "ground_state": {"method": "r²SCAN+rVV10", "program": "dft", "energy_above_hull_meV_per_atom": 78, "magnetic_order": "none"}, "notes_on_the_results": {"notes": ["Without the coupling, neither edge is a threefold level that lies clear of the other bands, so no split-off energy is given.", "The remaining notes are on the crystal's structure and ground state.", "The crystal's relaxation moved far from the starting structure.", "The crystal's relaxation began in space group P2/c with 10 atoms in the primitive cell, and ended within 0.03 Å of the higher symmetry of space group Ccce.", "The crystal lies 78 meV per atom above another structure of this formula, a measured one (COD 2019609) in space group P2_1/c."]}, "run_times": {"this_property": ["r²SCAN single point, 2 runs (10 atoms): 8 s (72 k-points) and 12 s (300 k-points) on 4 vCPUs (Intel Xeon).", "r²SCAN single point with band energies (10 atoms, 72 k-points, bands at 181 k-points): 10 s on 16 vCPUs (Intel Xeon).", "r²SCAN single point with band energies (10 atoms, 72 k-points, bands at 36 k-points): 11 s on 4 vCPUs (Intel Xeon).", "r²SCAN+SOC single point with band energies (10 atoms, 72 k-points, with a search for the band edges over many further k-points): 12 s on 16 vCPUs (Intel Xeon).", "Together these used 7.9 vCPU-minutes."]}}